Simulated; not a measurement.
{"formula": "GaP", "space_group": "F-43m", "property": "the electronic and static permittivities, Born charges and optical vibrations at Γ", "method": {"name": "the dielectric response, starting from the crystal as relaxed in HSE06+D3", "program": "our DFT code", "run_in": "HSE06+D3", "as_run": ["Our DFT code calculated the response to a field and the vibrations at Γ by perturbation theory in HSE06+D3, for the relaxed crystal."], "by_quantity": ["birefringence: HSE06+D3, of the electrons alone, at long wavelengths; in size", "refractive index: HSE06+D3, of the electrons alone, at long wavelengths"], "in_general": "Perturbation theory gives the electronic permittivity and, except in most magnets, the Born charges. Where it can't take the ground state's functional, another stands in. Harmonic vibrations give the ions' part. Against measurements, r²SCAN's electronic permittivity was typically 5% off (HSE06's 2%), at worst 31% high or 66% low, and the top frequency 3%. Across 120 crystals, r²SCAN's static permittivity was typically 4% off below 20, and 21% above. Our DFT code gives the electrons' response and force constants. A repeat uses VASP. Our own scripts take slopes where runs give only forces or Berry phases, impose symmetry and sum rules, find the modes, and apply Gonze and Lee's formulas."}, "notes": ["Our DFT code calculated the response to a field and the vibrations at Γ by perturbation theory in HSE06+D3, for the relaxed crystal."], "structure": {"cell": {"a": 5.405}, "sites": [["Ga", "4a", 0, 0, 0], ["P", "4c", 0.25, 0.25, 0.25]], "relaxed_in": "HSE06+D3", "starting_structure": "a measured one from the Crystallography Open Database"}, "values": {"electronic_permittivity": 8.79, "static_permittivity": 10.7, "refractive_index": 2.964, "birefringence": 0, "lowest_optical_vibration_at_Γ_in_cm⁻¹": 378, "highest_vibration_at_Γ_without_the_longitudinal_shift_in_cm⁻¹": 378, "highest_vibration_at_Γ_with_the_longitudinal_shift_in_cm⁻¹": 416}, "notes_on_the_results": {"notes": ["Electronic permittivity ε∞, with the ions held: 8.79. Well below the gap and above the vibrations, the mean gives a refractive index of 2.964.", "Born charges in e, as means over directions: Ga +2.15, P −2.15.", "Static permittivity, with the ions free and the cell held: 10.7. The ions' part comes from the vibration at 378 cm⁻¹, whose kinetic energy is 69% P and 31% Ga.", "Optical vibrations at Γ, without the longitudinal shift, in cm⁻¹: 378* (×3). Those marked * are infrared-active. With the field that a long polar wave brings, the highest frequency in any direction is 416 cm⁻¹."]}, "run_times": {"this_calculation": ["Our DFT code, HSE06+D3 DFPT Γ-point phonons with their ground state (2 atoms, 7×7×7 k-mesh): 38 s on 16 vCPUs (Intel Xeon).", "Our DFT code, HSE06 single point (2 atoms, 5×5×5 k-mesh): 8 s on 16 vCPUs (Intel Xeon).", "Our DFT code, HSE06 DFPT permittivity and Born charges with their ground state (2 atoms, 5×5×5 k-mesh, 6×6×6 k-mesh for the field's response in a reduced basis, 4×4×4 k-mesh for the exact exchange in that response): 27 s on 16 vCPUs (Intel Xeon).", "Together these used 19 vCPU-minutes."]}}